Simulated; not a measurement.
{"formula": "CaCuZn11", "space_group": "C2/m", "property": "relaxed structure and formation energy", "method": {"name": "r²SCAN", "program": "dft", "known_error": "On alloys and other crystals with few anions or none in our tests, it missed measured formation enthalpies by 0.05 eV per atom and volumes by 1.5% on average. Its competing phases and elements may have used any of our builds. Put on one zero, their energies agreed within 0.13 meV per atom in nine of ten, but about one magnetic run in fifty ended in another state."}, "notes": ["A learned potential took the relaxation's first steps, and DFT finished it. No distortion of lower symmetry was looked for, except any that an order of spins or orbitals brings, so the crystal may be unstable against one.", "The hull is built from a list of measured and predicted phases of these elements, in the same method. Most of those were relaxed by a learned potential and then loosely by DFT, which in a few left the potential's cell as it was.", "In our tests the cohesive energies of 22 transition metals missed by 0.4 eV per atom on average, and a compound carries its elements' errors in proportion.", "The states at the Fermi level are averaged over about 0.1 eV.", "A label such as Zn1 counts that element's sites, in the structure's order.", "The formation energy is relative to fcc Ca, fcc Cu and hcp Zn.", "Our list of phases has no other structure of this formula, so none was compared."], "structure": {"cell": {"a": 5.032, "b": 12.491, "c": 6.72, "beta": 111.91}, "sites": [["Ca", "2a", 0, 0, 0], ["Cu", "2d", 0, 0.5, 0.5], ["Zn", "2c", 0, 0, 0.5], ["Zn", "4e", 0.25, 0.25, 0], ["Zn", "8j", 0.108, 0.3904, 0.2234], ["Zn", "8j", 0.1875, 0.1749, 0.3568]], "relaxed_in": "r²SCAN", "before_relaxation": {"source": "a calculated one from the Alexandria database", "space_group": "C2/m", "cell": {"a": 5.178, "b": 12.627, "c": 6.823, "beta": 112.2}, "sites": [["Ca", "2a", 0, 0, 0], ["Cu", "2d", 0, 0.5, 0.5], ["Zn", "2c", 0, 0, 0.5], ["Zn", "4e", 0.25, 0.25, 0], ["Zn", "8j", 0.1062, 0.3908, 0.2224], ["Zn", "8j", 0.1872, 0.1747, 0.3566]]}}, "values": {"formation_energy_eV_per_atom": -0.162, "energy_above_hull_meV_per_atom": 43, "cohesive_energy_eV_per_atom": 1.87, "band_gap_eV": 0.0, "states_at_fermi_level_per_eV_per_atom": 0.33, "unenhanced_sommerfeld_coefficient_mJ_per_K2_per_mol_of_atoms": 0.79, "density_g_per_cm3": 6.97, "volume_Å3_per_atom": 15.07, "magnetic_order": "none", "dimensions_of_bonding": 3, "is_polar": false, "nearest_neighbours_Å": {"Cu–Zn": 2.52, "Zn–Zn": 2.52, "Ca–Zn": 3.12}, "neighbours": {"Ca": "18 Zn at 3.12 to 3.37 Å and 2 Cu at 3.36 Å", "Cu": "10 Zn (2 at 2.52, 4 at 2.53 and 4 at 2.65 Å) and 2 Ca at 3.36 Å [icosahedron]", "Zn1": "2 Cu at 2.52 Å, 8 Zn (4 at 2.55 and 4 at 2.70 Å) and 2 Ca at 3.36 Å [icosahedron]", "Zn2": "10 Zn at 2.52 to 2.75 Å and 2 Ca at 3.37 Å [icosahedron]", "Zn3": "1 Cu at 2.53 Å, 9 Zn at 2.55 to 2.83 Å and 2 Ca at 3.17 and 3.20 Å [distorted icosahedron]", "Zn4": "12 Zn at 2.59 to 3.16 Å, 1 Cu at 2.65 Å and 1 Ca at 3.12 Å"}, "lowest_mixture_of_other_formulas": [{"formula": "Ca4Zn51", "space_group": "R-3", "share_of_atoms": 0.548, "formation_energy_eV_per_atom": -0.196, "structure_is_from": "the Materials Project"}, {"formula": "CaCu2Zn9", "space_group": "I4_1/amd", "share_of_atoms": 0.445, "formation_energy_eV_per_atom": -0.216, "structure_is_from": "Alexandria"}, {"formula": "Cu5Zn8", "space_group": "I-43m", "share_of_atoms": 0.007, "formation_energy_eV_per_atom": -0.126, "structure_is_from": "the Materials Project"}], "energy_above_that_mixture_meV_per_atom": 43}, "notes_on_the_results": {"notes": ["The relaxed crystal is itself among the listed phases, one from Alexandria.", "No lower state came from starting with parallel spins."]}, "run_times": {"relaxation_and_ground_state": ["The learned potential PET-MAD, first guess at the structure, which DFT may not use (13 atoms): 12 s on 4 vCPUs (Intel Xeon).", "r²SCAN single point, 2 runs (13 atoms): 18 s (48 k-points, spin-polarised) and 21 s (192 k-points, light settings) on 4 vCPUs (AMD EPYC).", "r²SCAN single point, 3 runs (13 atoms): from 12 s to 14 s (both of those: 192 k-points, spin-polarised, light settings) on 16 vCPUs (AMD EPYC), summing to 39 s.", "r²SCAN relaxation, 2 runs (13 atoms): 16 s (240 k-points, 5 steps) and 23 s (450 k-points, 4 steps) on 16 vCPUs (AMD EPYC).", "r²SCAN single point with band energies (13 atoms, 240 k-points, bands at 338 k-points): 14 s on 16 vCPUs (AMD EPYC).", "Together these used 28 vCPU-minutes."]}}